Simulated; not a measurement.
{"formula": "PdSc3O6", "space_group": "R-3", "property": "Bader charges", "method": {"name": "r²SCAN, with Bader's analysis of the density", "program": "our DFT code", "known_error": "In our tests on over 100 crystals, our DFT code's and VASP's mean charges of an element differed by 0.01 e in the median, and by about 0.3 e at most, in perchlorates, where our DFT code's match a calculation with all the electrons."}, "notes": ["Sites are numbered by element in the order of the structure's list, and are given only where an element's atoms differ by 0.05 e or more.", "A Bader charge is not an oxidation state: in a salt it's usually smaller, and in an alloy it also counts how the atoms share the space.", "Our own script averages the atoms' charges, and gives any maximum of the density on a bond between two like atoms of a non-metal or metalloid to those atoms.", "The remaining notes are on the crystal's structure and ground state.", "r²SCAN can choose the wrong magnetic order, or give one to a crystal that really has none."], "caution": "The crystal's structure or ground state is in some doubt; see the notes after the results.", "values": {"mean_charges_e": {"Pd": 1.24, "Sc": 2.1, "O": -1.26}, "charges_of_unlike_sites_e": {"Pd1": 1.46, "Pd2": 1.02, "O1": -1.31, "O2": -1.2}, "mean_basin_volumes_Å3": {"Pd": 13.0, "Sc": 8.7, "O": 13.4}}, "structure": {"cell": {"a": 8.926, "c": 10.375}, "sites": [["Pd", "3a", 0, 0, 0], ["Pd", "3b", 0, 0, 0.5], ["Sc", "18f", 0.0453, 0.2681, 0.2072], ["O", "18f", 0.0229, 0.2323, 0.4012], ["O", "18f", 0.0301, 0.1833, 0.8747]], "relaxed_in": "r²SCAN", "starting_structure": "a calculated one from the Alexandria database"}, "ground_state": {"method": "r²SCAN", "program": "our DFT code", "energy_above_hull_meV_per_atom": 71, "magnetic_order": "antiferromagnetic"}, "notes_on_the_results": {"notes": ["The remaining notes are on the crystal's structure and ground state.", "Without a U, the gap in r²SCAN of a compound with moments on an open d shell can be several times too narrow."]}, "run_times": {"this_property": ["Our DFT code, r²SCAN single point with Bader charges (40 atoms, 98 k-points, spin-polarised): 33 s on 16 vCPUs (AMD EPYC)."]}}